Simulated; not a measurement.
{"formula": "Li3Sc2PuS6", "space_group": "C2/m", "property": "band gap", "method": {"name": "HSE06, without phonons or spin–orbit coupling", "program": "dft", "known_error": "We have no test on such magnets, and in our tests on four magnetic dioxides of actinides HSE06 missed the measured gap by 0.3 eV on average."}, "notes": ["Whether the gap is direct is judged in the zone of the magnetic cell, which is twice as large as the crystal's primitive cell and folds its bands.", "Spin–orbit coupling, which is left out, splits a partly filled f shell, and may change this gap markedly.", "The remaining notes are on the crystal's structure and ground state.", "A partly filled 5f shell has several states in r²SCAN, and a calculation can end in one that is up to 0.1 eV per atom above the lowest, with another gap and another ranking of the magnetic orders.", "r²SCAN puts the filled 5f levels of plutonium too high and the empty ones too low, so the real gap may be much wider than r²SCAN's.", "r²SCAN can choose the wrong magnetic order, or give one to a crystal that really has none."], "caution": "The crystal's structure or ground state is in some doubt; see the notes after the results.", "structure": {"cell": {"a": 6.604, "b": 11.405, "c": 6.482, "beta": 109.74}, "sites": [["Li", "2a", 0, 0, 0], ["Li", "4g", 0, 0.3293, 0], ["Sc", "4h", 0, 0.1664, 0.5], ["Pu", "2d", 0, 0.5, 0.5], ["S", "4i", 0.2298, 0, 0.7453], ["S", "8j", 0.2435, 0.1756, 0.2576]], "relaxed_in": "r²SCAN", "starting_structure": "a calculated one from the Alexandria database"}, "values": {"band_gap_eV": 2.2, "gap_type": "indirect", "least_direct_gap_eV": 2.28, "band_gap_with_spin_orbit_eV": null}, "ground_state": {"method": "r²SCAN", "program": "dft", "energy_above_hull_meV_per_atom": 18, "band_gap_eV": 0.93, "band_gap_with_spin_orbit_eV": 0.71, "magnetic_order": "antiferromagnetic", "kind_of_order_is_decided_in_this_method": false}, "notes_on_the_results": {"notes": ["HSE06 with spin–orbit coupling isn't set up here for magnets. The change that the coupling makes in r²SCAN would leave a gap of 1.98 eV, but what it does to this partly filled shell there needn't hold in HSE06.", "The remaining notes are on the crystal's structure and ground state.", "The ground state's moments on plutonium are the spins alone, without the orbital moments that spin–orbit coupling brings. The real moments on plutonium, and their order, may be quite different, or they may vanish.", "The magnetic order is undecided, since the lowest states are too close to rank with confidence.", "The gap depends on the order: in r²SCAN and on the same k-points, another state, with a net moment of 5.0 μB per formula unit, has a gap that is 0.10 eV narrower."]}, "run_times": {"this_property": ["HSE06 single point with band energies (24 atoms, 24 k-points, bands at 7 k-points, spin-polarised): 17 min on 16 vCPUs (Intel Xeon).", "HSE06 single point with band energies (24 atoms, 24 k-points, bands at 7 k-points, spin-polarised): 5.2 min on 32 vCPUs (AMD EPYC).", "PBEsol+U single point, 2 runs (24 atoms, 9 k-points, spin-polarised): 7 to 20 s each on 4 vCPUs.", "PBEsol+U search for the lowest filling of the orbitals (24 atoms, 9 k-points, spin-polarised, light settings): 1.8 min on 4 vCPUs (Intel Xeon).", "Together these used 7.6 vCPU-hours."]}}